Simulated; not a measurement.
{"material": "amorphous SiO₂/largely crystalline HfO₂ with an oxide layer of 50% Nb and 50% Y", "family": "dipole layers between amorphous silica and largely crystalline hafnia", "design": {"dopant": "Nb", "codopant": "Y", "share": 50}, "added_cations_1e14_per_cm2": {"Nb": 3.63, "Y": 3.63}, "method": "Learned potentials made this structure. NEP89 quenched the two films, and PET-MAD relaxed them, and then, with every mass set to 25 u, melted the middle of the stack at 5000 K, held it at 3200 K for 4.5 ps, cooled it to 1400 K in 9 ps and then to 100 K, and relaxed it. r²SCAN at 500 eV (PAW, Γ point, dipole correction) then relaxed it for up to 12 steps, towards 0.12 eV/Å. Atoms tagged 0 stayed where the potentials put them, and those tagged 2 moved as one body. The undoped stacks' and crystalline oxides' values were calculated beforehand in the DFT code, with the same PAW files. A threshold shift is the vacuum step of a blank, which is the same stack with a layer of HfO₂, less this stack's.", "check_against_measurements": "This method missed its check: for six elements, differences between mean shifts were 0.32 V off, where 0.25 was allowed and predicting no change gives 0.44. That supports a large change's direction, and not its size. The other quantities are unchecked. No measured shift was compared for Nb. Measured with Y alone, in other stacks: −0.14 V for 0.1 nm of its oxide, and −0.22 V for 0.7 nm (Zheng et al., IEEE Transactions on Electron Devices, 2022).", "limits": "There is no silicon channel, gate metal or fixed charge, and the layer was put at the interface by hand. The potentials have no explicit long-range electrostatics. PET-MAD's energies favour large dipoles more than r²SCAN's do, so it probably exaggerates differences between layers. The slab's free faces can set its gap. The melt's height is fixed by an assumed volume for each oxide, which the added thickness mostly repeats.", "note": "This is one small glass. Its step scatters from glass to glass by 0.6 to 1.2 V, depending on the layer, so only the mean of many is a prediction. A state's shares are as the DFT code divides it among the atoms, and another division would give other shares.", "zero_of_the_shifts": "The blank only adds HfO₂ to HfO₂, which should shift nothing, yet its vacuum step lies 0.26 ± 0.05 V from that of the stack with no layer, for an unknown cause. So the zero of these shifts is unsure by about that much, and those from the blank were mostly more negative than the measured ones. This layer's mean shift is negative from the blank and positive from the stack with no layer, so the calculation doesn't show which way it moves a threshold.", "threshold_shift_of_all_cells_V": {"mean": -0.158, "standard_error": 0.061, "cells": 126, "mean_from_the_stack_with_no_layer": 0.104}, "r2SCAN": {"vacuum_step_hafnia_less_silica_eV": -1.004, "slab_gap_eV": 3.539, "highest_filled_state_shares": {"O": 0.94, "Si": 0.0, "Hf": 0.02, "Nb": 0.03, "Y": 0.0}, "lowest_empty_state_shares": {"O": 0.32, "Si": 0.0, "Hf": 0.09, "Nb": 0.58, "Y": 0.01}, "threshold_shift_V": -0.691, "largest_force_left_eV_per_angstrom": 0.118, "dopants": {"Nb": {"effective_coordination_number": 5.13, "oxygen_bond_angstrom": 1.952, "share_of_its_oxygens_on_Si": 0.14, "share_of_its_oxygens_on_Hf": 0.82}, "Y": {"effective_coordination_number": 5.14, "oxygen_bond_angstrom": 2.232, "share_of_its_oxygens_on_Si": 0.15, "share_of_its_oxygens_on_Hf": 0.75}}, "Si_O_Si_bridges": 45, "oxygens_on_one_Si": 6, "O_O_bonds": 0}, "structure_from_the_learned_potentials": {"cell_angstrom": [10.5, 10.5, 30.0], "elements": "O O O O O Si Si O O O O O O O Si O O Si O O O Si Si Si Si O O Si O O O Si O Si O O O O O O O Si O O O Si O Si O O Si Si O O Si O Si O O Si Si O O O Si O Si O O Si O Si O O O O Hf Hf O Hf Hf O O O O O O O O Hf O O Hf Hf O Hf O Hf Hf O O O Hf O Hf Hf O Hf O Hf O O O O Hf O Hf Hf O Hf O Hf O Hf O O O O O O O O O O O O O O O Hf Hf Hf O O O O Nb O Y Y Nb O Nb O O O O O O Y Nb O O O O O Y O", "tags": "000100001100000111100001011101001111100100100110101111101101001110011110211212212211111222212122211111211222112122121222111211122212112221212112111111111111111111111111", "positions_angstrom": [[8.595, 2.858, 5.436], [7.49, 2.323, 7.746], [4.572, 2.184, 8.03], [4.932, 6.448, 11.884], [8.938, 7.068, 8.687], [7.246, 3.088, 6.337], [4.482, 1.883, 6.441], [7.182, 4.684, 6.619], [4.066, 3.989, 12.405], [4.782, 0.234, 9.677], [0.291, 10.341, 8.1], [3.583, 8.041, 5.984], [9.866, 8.601, 6.394], [5.073, 6.066, 6.548], [10.054, 2.414, 6.038], [8.08, 3.689, 12.432], [10.367, 4.668, 11.806], [4.478, 1.817, 9.557], [2.953, 2.117, 10.055], [5.875, 2.416, 5.757], [7.478, 7.368, 6.585], [3.532, 6.531, 6.588], [8.811, 2.454, 8.668], [5.482, 7.925, 11.379], [6.568, 6.095, 7.122], [8.833, 3.62, 9.79], [2.431, 10.207, 10.704], [2.437, 1.221, 11.333], [2.935, 6.519, 8.108], [3.521, 4.982, 10.083], [10.207, 0.818, 5.7], [3.209, 9.513, 6.571], [1.249, 1.838, 12.162], [9.972, 8.847, 12.0], [4.685, 9.585, 17.163], [4.564, 4.438, 19.078], [8.964, 1.129, 9.563], [2.65, 5.409, 5.774], [6.499, 6.269, 8.743], [5.472, 2.56, 10.631], [4.184, 0.282, 6.196], [2.167, 3.931, 6.315], [1.056, 5.848, 9.832], [8.343, 9.506, 8.213], [10.048, 2.59, 7.648], [7.679, 6.775, 9.726], [6.031, 2.498, 13.32], [9.527, 10.202, 9.11], [8.162, 5.788, 10.887], [0.786, 3.398, 5.612], [3.725, 5.403, 11.633], [4.932, 2.596, 12.163], [9.878, 9.397, 10.462], [4.234, 8.34, 10.432], [0.773, 5.972, 11.43], [2.064, 4.099, 7.949], [3.598, 9.622, 9.704], [2.228, 5.803, 12.2], [1.741, 9.798, 5.976], [8.866, 4.377, 11.216], [8.673, 8.107, 7.418], [3.147, 9.31, 8.174], [10.466, 7.285, 11.826], [5.814, 8.915, 12.623], [7.14, 9.111, 13.591], [3.262, 2.797, 5.91], [2.335, 5.307, 9.02], [6.878, 7.924, 10.543], [7.11, 0.024, 14.42], [7.178, 3.588, 13.773], [8.488, 8.954, 12.696], [0.245, 10.005, 6.51], [3.892, 2.681, 24.498], [4.932, 2.646, 20.868], [8.027, 3.085, 15.064], [1.45, 2.68, 24.558], [6.076, 9.456, 18.776], [2.6, 4.43, 24.133], [9.1, 7.929, 22.544], [8.475, 4.096, 17.033], [0.011, 6.179, 23.034], [9.141, 9.685, 24.494], [4.956, 6.256, 20.916], [10.267, 6.326, 20.789], [1.308, 4.421, 19.552], [5.008, 9.582, 20.755], [2.403, 6.277, 20.529], [9.14, 2.684, 24.496], [6.699, 2.682, 24.551], [2.599, 0.929, 24.132], [6.38, 0.932, 22.733], [7.724, 9.83, 20.126], [7.846, 4.431, 24.125], [5.964, 2.783, 18.924], [1.45, 9.678, 24.557], [0.013, 2.681, 23.028], [9.102, 0.938, 22.54], [8.908, 0.956, 20.461], [3.722, 0.866, 20.456], [4.74, 7.739, 18.81], [7.275, 4.497, 18.611], [3.143, 4.382, 15.139], [2.599, 7.928, 24.134], [9.935, 3.183, 18.143], [3.231, 4.396, 20.575], [5.261, 6.182, 23.024], [6.375, 4.432, 22.734], [7.846, 7.931, 24.126], [7.652, 6.177, 20.592], [3.64, 4.439, 16.974], [3.852, 0.932, 22.546], [10.257, 2.589, 20.871], [6.699, 6.182, 24.549], [3.892, 9.684, 24.503], [8.742, 7.905, 20.325], [3.851, 7.936, 22.547], [3.562, 7.939, 20.486], [7.849, 0.932, 24.124], [1.128, 0.931, 22.742], [0.015, 9.679, 23.027], [10.323, 0.804, 18.955], [6.116, 6.152, 19.211], [10.181, 9.653, 20.97], [5.262, 2.681, 23.025], [5.361, 5.746, 17.076], [2.416, 2.498, 20.494], [7.262, 7.777, 18.753], [1.126, 4.432, 22.747], [1.452, 6.179, 24.564], [3.895, 6.182, 24.5], [2.191, 2.97, 17.561], [6.7, 9.682, 24.552], [10.242, 8.08, 18.925], [7.329, 10.175, 17.26], [9.097, 4.437, 22.541], [3.848, 4.436, 22.544], [9.141, 6.181, 24.505], [5.143, 0.912, 18.943], [1.128, 7.926, 22.745], [0.993, 9.673, 19.422], [5.261, 9.682, 23.028], [3.473, 7.971, 16.959], [7.605, 2.397, 20.135], [6.377, 7.933, 22.735], [6.327, 4.96, 14.074], [7.456, 2.295, 17.352], [7.851, 0.881, 16.029], [9.625, 0.617, 15.84], [0.92, 10.296, 14.875], [9.038, 4.437, 20.252], [0.92, 6.344, 18.957], [2.222, 8.147, 18.818], [1.021, 2.506, 18.96], [2.146, 9.239, 16.262], [2.438, 9.7, 20.853], [2.374, 6.04, 17.552], [0.511, 9.546, 12.968], [2.33, 1.391, 15.084], [4.474, 7.277, 15.342], [3.544, 0.972, 16.91], [6.184, 6.365, 15.36], [2.343, 0.684, 18.758], [9.921, 5.601, 18.15], [7.811, 5.752, 16.174], [3.761, 1.475, 12.418], [7.09, 7.891, 14.666], [2.301, 3.032, 13.772], [4.833, 2.769, 17.086]]}, "structure_after_r2SCAN": {"cell_angstrom": [10.5, 10.5, 30.0], "elements": "O O O O O Si Si O O O O O O O Si O O Si O O O Si Si Si Si O O Si O O O Si O Si O O O O O O O Si O O O Si O Si O O Si Si O O Si O Si O O Si Si O O O Si O Si O O Si O Si O O O O Hf Hf O Hf Hf O O O O O O O O Hf O O Hf Hf O Hf O Hf Hf O O O Hf O Hf Hf O Hf O Hf O O O O Hf O Hf Hf O Hf O Hf O Hf O O O O O O O O O O O O O O O Hf Hf Hf O O O O Nb O Y Y Nb O Nb O O O O O O Y Nb O O O O O Y O", "tags": "000100001100000111100001011101001111100100100110101111101101001110011110211212212211111222212122211111211222112122121222111211122212112221212112111111111111111111111111", "positions_angstrom": [[8.595, 2.858, 5.436], [7.49, 2.323, 7.746], [4.572, 2.184, 8.03], [4.943, 6.34, 11.84], [8.938, 7.068, 8.687], [7.246, 3.088, 6.337], [4.482, 1.883, 6.441], [7.182, 4.684, 6.619], [4.032, 3.906, 12.411], [4.808, 0.181, 9.669], [0.291, 10.341, 8.1], [3.583, 8.041, 5.984], [9.866, 8.601, 6.394], [5.073, 6.066, 6.548], [10.054, 2.414, 6.038], [8.097, 3.548, 12.324], [10.371, 4.642, 11.774], [4.49, 1.763, 9.542], [2.949, 2.03, 9.991], [5.875, 2.416, 5.757], [7.478, 7.368, 6.585], [3.532, 6.531, 6.588], [8.811, 2.454, 8.668], [5.466, 7.821, 11.35], [6.568, 6.095, 7.122], [8.843, 3.655, 9.729], [2.437, 10.118, 10.675], [2.411, 1.142, 11.249], [2.935, 6.519, 8.108], [3.497, 4.92, 10.08], [10.207, 0.818, 5.7], [3.209, 9.513, 6.571], [1.192, 1.768, 12.011], [9.935, 8.788, 11.97], [4.665, 8.987, 17.077], [4.37, 3.907, 18.968], [8.978, 1.134, 9.566], [2.65, 5.409, 5.774], [6.499, 6.269, 8.743], [5.446, 2.51, 10.635], [4.184, 0.282, 6.196], [2.167, 3.931, 6.315], [1.052, 5.85, 9.816], [8.343, 9.506, 8.213], [10.048, 2.59, 7.648], [7.687, 6.754, 9.726], [6.042, 2.342, 13.273], [9.527, 10.202, 9.11], [8.148, 5.758, 10.89], [0.786, 3.398, 5.612], [3.706, 5.312, 11.64], [4.894, 2.529, 12.166], [9.83, 9.36, 10.449], [4.241, 8.263, 10.392], [0.784, 5.945, 11.418], [2.064, 4.099, 7.949], [3.626, 9.567, 9.693], [2.239, 5.82, 12.171], [1.741, 9.798, 5.976], [8.878, 4.349, 11.181], [8.673, 8.107, 7.418], [3.147, 9.31, 8.174], [10.454, 7.241, 11.815], [5.77, 8.772, 12.627], [7.1, 8.864, 13.577], [3.262, 2.797, 5.91], [2.335, 5.307, 9.02], [6.876, 7.891, 10.544], [7.023, -0.28, 14.485], [7.227, 3.416, 13.681], [8.467, 8.809, 12.705], [0.245, 10.005, 6.51], [3.661, 2.105, 24.402], [4.726, 2.103, 20.754], [8.151, 3.026, 14.942], [1.219, 2.104, 24.463], [5.919, 8.915, 18.796], [2.368, 3.854, 24.037], [8.869, 7.353, 22.448], [8.358, 3.746, 16.931], [-0.22, 5.603, 22.938], [8.909, 9.108, 24.399], [4.731, 5.668, 20.827], [10.049, 5.745, 20.645], [1.09, 3.885, 19.46], [4.801, 9.044, 20.684], [2.186, 5.729, 20.449], [8.909, 2.108, 24.401], [6.467, 2.106, 24.456], [2.367, 0.353, 24.036], [6.148, 0.356, 22.638], [7.53, 9.243, 20.147], [7.614, 3.855, 24.03], [5.763, 2.252, 18.808], [1.219, 9.102, 24.461], [-0.218, 2.105, 22.932], [8.871, 0.362, 22.445], [8.738, 0.379, 20.365], [3.512, 0.332, 20.353], [4.563, 7.214, 18.786], [7.073, 3.963, 18.524], [3.027, 3.974, 15.047], [2.368, 7.352, 24.038], [9.688, 2.666, 18.113], [3.028, 3.86, 20.478], [5.03, 5.606, 22.928], [6.144, 3.856, 22.639], [7.615, 7.354, 24.03], [7.45, 5.61, 20.507], [3.49, 3.93, 16.885], [3.621, 0.356, 22.451], [10.039, 2.018, 20.787], [6.468, 5.606, 24.454], [3.661, 9.108, 24.408], [8.562, 7.332, 20.244], [3.619, 7.36, 22.452], [3.342, 7.38, 20.412], [7.618, 0.356, 24.028], [0.896, 0.354, 22.647], [-0.217, 9.103, 22.932], [10.148, 0.25, 18.852], [5.928, 5.609, 19.135], [10.002, 9.08, 20.857], [5.03, 2.105, 22.93], [5.05, 5.408, 16.961], [2.206, 1.958, 20.379], [7.086, 7.235, 18.697], [0.894, 3.856, 22.651], [1.221, 5.603, 24.469], [3.664, 5.606, 24.405], [1.973, 2.456, 17.44], [6.469, 9.106, 24.456], [10.062, 7.522, 18.82], [7.318, 9.675, 17.393], [8.866, 3.861, 22.446], [3.617, 3.859, 22.448], [8.909, 5.605, 24.41], [4.949, 0.364, 18.839], [0.896, 7.35, 22.65], [0.822, 9.12, 19.313], [5.03, 9.106, 22.933], [3.449, 7.375, 16.899], [7.417, 1.775, 19.941], [6.146, 7.356, 22.64], [6.349, 4.776, 13.948], [7.256, 1.896, 17.1], [7.8, 0.357, 16.138], [9.587, 0.205, 15.878], [0.814, 9.753, 14.945], [8.824, 3.839, 20.172], [0.744, 5.813, 18.829], [2.04, 7.576, 18.725], [0.823, 1.978, 18.827], [2.119, 8.697, 16.259], [2.238, 9.152, 20.749], [2.208, 5.486, 17.474], [0.483, 9.517, 12.903], [2.212, 0.841, 15.048], [4.374, 6.914, 15.147], [3.458, 0.343, 16.836], [6.089, 6.092, 15.271], [2.184, 0.13, 18.649], [9.816, 5.09, 17.863], [7.539, 5.448, 16.289], [3.714, 1.39, 12.379], [7.07, 7.591, 14.59], [2.148, 2.543, 13.83], [4.642, 2.233, 16.997]]}, "run_times": ["melt and quench of 2 cells with the learned potential PET-MAD, 64 runs (168 atoms): 2,430 to 6,181 s each on 4 vCPUs (AMD EPYC, Intel Xeon).", "r²SCAN relaxation, 128 runs (168 atoms): 105 to 1,023 s each on 16 vCPUs (AMD EPYC, Intel Xeon).", "HSE06 single point, 4 runs (168 atoms): 433 to 1,474 s each on 16 vCPUs (AMD EPYC, Intel Xeon)."]}